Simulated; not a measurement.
{"property": "capture of carriers at a defect's level", "host": "4H-SiC", "formula": "SiC", "space_group": "P6_3mc", "defect": "P on a site of Si next to a vacancy of Si", "symbol": "P_Si–v_Si", "level": "(+1/0)", "lies_on": "the hexagonal site of Si and the quasi-cubic site of Si", "series": ["Capture at the levels of P_Si–v_Si in 4H-SiC", "Capture at the (+1/0) level of P_Si in 4H-SiC, alone and with a neighbouring defect", "Capture at the (+1/0) level of v_Si in 4H-SiC, alone and with a neighbouring defect"], "method": "Every value is calculated by DFT, and not measured, in our plane-wave PAW DFT code. Each is under its method's name: the screened hybrid HSE06; DD-r²SCAN, which is r²SCAN with a share of 1/ε∞ = 0.151 of unscreened exact exchange; the middle-range hybrid HISS; or plain r²SCAN, whose gap is too narrow. The cell has 160 sites, on r²SCAN's lattice, with a shifted 2×2×2 k-mesh and smooth cutoffs centred on 390 eV (HSE06, DD-r²SCAN, HISS and r²SCAN). Each charge's start came from a search of many sites, shapes and spins in r²SCAN and HSE06, on an earlier build. HSE06 relaxed those starts. To find two states that a downhill path joins, one charge's structure is then given the other charge and relaxed. Each method relaxed both states at those spins, and followed each along the line through the minima, with closed shells kept unpolarised. Lower electronic states were searched for at both minima's structures, and not at the other points. The points take a looser SCF tolerance than the default, which moved a test's energy by under 0.2 meV. Where the carrier leaves its orbital on the defect, the difference of the two curves is extended as a straight line. Levels have Kumagai and Oba's correction (Phys. Rev. B 89, 195205), and count from that method's own band edges. The ions beyond the cell are added, as a second vibration that a point charge displaces, to the relaxation energies, Huang–Rhys factors, light, barriers and cross-sections. Cross-sections follow Alkauskas, Yan and Van de Walle (Phys. Rev. B 90, 075202), on each method's anharmonic curves. All take HSE06's electron–phonon coupling with the bands within 26 meV of the edge, uncorrected for the cell's charge, and a point charge's Sommerfeld factor at HSE06's harmonic mean mass. That analysis is by our own code. There is no spin–orbit coupling, dispersion term, vibrational entropy or narrowing of the gap by vibrations.", "lab_check": {"result": "This kind missed most of the marks that were set before it was compared with measurements. Only its levels passed. The figures are HSE06's, mostly for Si, Ge and GaN, and no gate oxide or silicon nitride was checked.", "levels": "Passed in HSE06 and DD-r²SCAN, and missed in the other two. 55 of 57 were found, and missed by 0.13 eV on average (10% of the gap), and by up to 0.67. DD-r²SCAN's missed by 0.13, HISS's by 0.18 and r²SCAN's by 0.28. Differences within a host missed by 0.14 eV, which is 90% of their mean size, though those over 0.2 eV had the right sign in 93% of pairs. The only three in oxides (Ga₂O₃ and ZnO) were all about 0.4 eV too shallow (34 to 71% of their depth). HSE06's gaps of GaN and AlN are 8% too narrow, and the other hybrids' 5 to 16% too wide. Oxides' gaps may be further off.", "relaxation_energies": "Missed. 20 were too large by 0.17 eV on average (53% of the measured mean), as an offset and not a factor, and the other hybrids' were larger still. In GaN about 0.07 eV of that comes from how the measured ones are defined. Changes within a host were good to 28%, and those over 0.1 eV had the right sign in 96% of pairs. Ten phonon energies were 37% too low, largely as they leave out the ions beyond the cell.", "light": "Missed. All 16 energies were too low, by 0.45 eV on average (17%; DD-r²SCAN's missed by 12% and HISS's by 11%) and by up to 1.3 in ZnO, though changes over 0.2 eV within a host all had the right sign. Ten widths in GaN were within 11% on average, but their order was unreliable.", "cross_sections": "Missed badly. 30 of 44 got a value. The 16 that release under three times their relaxation energy were off by a median factor of 10, and by up to 10⁵. The other 14 were off by a median factor of about 6,000, and by up to 10¹⁰ or more, nearly all too low, as were all 7 at attractive centres.", "barriers": "Missed. The cross-sections' own had a value for only 11, which missed by 0.02 eV on average, or as much as their size. Of the 16 classical barriers on the curves, 8 were under 0.1 eV, and the rest were 0.12 to 2.3 eV. So a high barrier or a small cross-section here doesn't show that the real capture is slow."}, "known_error": "A random sample, of 69 levels of 25 defects, was repeated in HSE06 in a cell about twice as large, at one k-point. In gaps over 2 eV the levels moved by 0.3% of the gap on average, the relaxation energies by 1.5% of their mean and the barriers by 5% of theirs. In narrower gaps those were 1.3%, 7% and 27%, the last mostly in a few cases. Cross-sections typically moved under twofold, but at worst by over 10⁵ (in Ge). By the later, fuller set of those repeats, about one in nine distances between the minima, and one in seven Huang–Rhys factors, moved by 10% or more. Searching 26 crossings in all coordinates changed their barriers by about 20% of their mean, and lowered 5 by over 0.1 eV. In a small cell, VASP's HSE06 repeated 172 sums of the two relaxation energies to 0.3% of their mean in the wider gaps, and to 0.5% in the narrower. In one more it ended in another electronic state, and was 55% higher. A barrier that rests on an extended curve is rough. Searching 61 defects again, with three times the random moves, found a lower state at 7 of their 183 stable charges (4%).", "definitions": "Q is the mass-weighted distance along the straight line from the higher charge's minimum (x = 0) to the lower's (x = 1). A charge's relaxation energy is its energy at the other's structure above its own minimum. Its phonon energy is from the cell's curvature along Q about that minimum, and its Huang–Rhys factor counts the phonons in its relaxation. A barrier on the curves is the least classical energy at which the two states meet, with the carrier at its band's edge. Tunnelling or a crossing off the line can make a real activation energy far lower, and a repulsive centre's field adds to it. Marcus's is (released − λ)²/4λ, for the mean relaxation energy λ, where the two are within twofold. A capture is inverted if it releases more than the final charge's relaxation energy. Light's energies are vertical ones, between the level and that band's edge. They're given where they lie in the gap and both charges keep the carrier on the defect, and don't show that it glows. A width is at half height, for a Gaussian. It takes one vibration along the line for all those in the cell, and so is narrower than they would give wherever soft and stiff ones both take part. A cross-section is for direct capture by many phonons alone, into one final structure, and is the coefficient over √(3kT/m), with the density-of-states mass. It leaves out capture through excited or hydrogen-like states, other vibrations, Auger capture and light, so a real one can be far larger. The carrier is taken to be in its band, though many oxides trap holes by themselves. A host's atom between the sites, with an empty site beside it, has sometimes just swung aside by about 1 Å, with its bonds whole. A small v is a vacancy.", "notes_with_values_in_HSE06_unless_they_name_another_method": ["Some of these results are doubtful; see the notes after them."], "band_gap_eV": {"HSE06": 3.14, "DD-r²SCAN": 3.5, "HISS": 3.68, "r²SCAN": 2.61}, "level_above_valence_band_eV": {"HSE06": 0.77, "DD-r²SCAN": 0.96, "HISS": 1.19, "r²SCAN": 0.4}, "distance_between_the_minima_u½Å": {"HSE06": 0.74, "DD-r²SCAN": 0.78, "HISS": 0.88, "r²SCAN": 0.66}, "longest_move_of_an_atom_Å": {"HSE06": 0.11, "DD-r²SCAN": 0.12, "HISS": 0.13, "r²SCAN": 0.09}, "part_of_each_relaxation_energy_from_ions_beyond_the_cell_eV": 0.09, "states": [{"charge": 1, "net_spin_μB": 2, "structure_in_HSE06": "One P lies on a 4-fold site of Si, with 4 C at 1.78 to 1.82 Å. A 4-fold site of Si is empty, 3.12 Å from the P.", "relaxation_energy_eV": {"HSE06": 0.27, "DD-r²SCAN": 0.31, "HISS": 0.4, "r²SCAN": 0.24}, "phonon_energy_meV": {"HSE06": 54, "DD-r²SCAN": 55, "HISS": 58, "r²SCAN": 54}, "Huang_Rhys_factor": {"HSE06": 4.2, "DD-r²SCAN": 4.7, "HISS": 6.0, "r²SCAN": 3.5}}, {"charge": 0, "net_spin_μB": 3, "structure_in_HSE06": "One P lies on a 4-fold site of Si, with 4 C at 1.75 to 1.84 Å. A 4-fold site of Si is empty, 3.06 Å from the P.", "relaxation_energy_eV": {"HSE06": 0.26, "DD-r²SCAN": 0.28, "HISS": 0.32, "r²SCAN": 0.23}, "phonon_energy_meV": {"HSE06": 51, "DD-r²SCAN": 52, "HISS": 54, "r²SCAN": 53}, "Huang_Rhys_factor": {"HSE06": 4.1, "DD-r²SCAN": 4.4, "HISS": 5.1, "r²SCAN": 3.5}}], "electron_capture": {"reaction": "P_Si–v_Si(+1) + e⁻ → P_Si–v_Si(0)", "centre": "attractive", "energy_released_eV": {"HSE06": 2.37, "DD-r²SCAN": 2.54, "HISS": 2.49, "r²SCAN": 2.21}, "barrier_on_the_curves_eV": {"HSE06": "over 2.5", "DD-r²SCAN": "over 2.5", "HISS": "over 2.5", "r²SCAN": "over 2.5"}, "Marcus's_barrier_eV": {"HSE06": "over 2.5", "DD-r²SCAN": "over 2.5", "HISS": "over 2.5", "r²SCAN": "over 2.5"}, "emitted_light_eV": {"HSE06": 2.11, "DD-r²SCAN": 2.27, "HISS": 2.17, "r²SCAN": 1.98}, "its_width_at_0_K_eV": {"HSE06": 0.32, "DD-r²SCAN": 0.32, "HISS": 0.33, "r²SCAN": 0.32}, "absorbed_light_that_frees_the_carrier_eV": {"HSE06": 2.64, "DD-r²SCAN": 2.85, "HISS": 2.89, "r²SCAN": 2.45}, "doubts_on_the_cross_section": "In HSE06 the capture releases over three times its relaxation energy, where one vibration gives far too little, and other routes usually take over. An attractive centre often captures much faster through its hydrogen-like states.", "direct_multiphonon_cross_section_at_300_K_cm²": {"HSE06": "under 1e-24", "DD-r²SCAN": "under 1e-24", "HISS": "under 1e-24", "r²SCAN": "under 1e-24"}, "in_HSE06": {"coupling_eV_per_u½Å": 0.0067, "coupling_taken_at": "P_Si–v_Si(+1)", "Sommerfeld_factor_at_300_K": 9.5}}, "hole_capture": {"reaction": "P_Si–v_Si(0) + h⁺ → P_Si–v_Si(+1)", "centre": "neutral", "energy_released_eV": {"HSE06": 0.77, "DD-r²SCAN": 0.96, "HISS": 1.19, "r²SCAN": 0.4}, "barrier_on_the_curves_eV": {"r²SCAN": 0.03}, "Marcus's_barrier_eV": {"HSE06": 0.24, "DD-r²SCAN": 0.38, "HISS": 0.48, "r²SCAN": 0.03}, "emitted_light_eV": {"HSE06": 0.5, "DD-r²SCAN": 0.65, "HISS": 0.8, "r²SCAN": 0.16}, "its_width_at_0_K_eV": {"HSE06": 0.34, "DD-r²SCAN": 0.36, "HISS": 0.4}, "absorbed_light_that_frees_the_carrier_eV": {"HSE06": 1.03, "DD-r²SCAN": 1.23, "HISS": 1.51, "r²SCAN": 0.63}, "direct_multiphonon_cross_section_at_300_K_cm²": {"HSE06": 5.5e-17, "DD-r²SCAN": 1.3e-17, "HISS": 4.8e-18, "r²SCAN": 7.9e-16}, "its_range_among_the_hybrids_in_decades": 1.1, "in_HSE06": {"coupling_eV_per_u½Å": 0.022, "coupling_taken_at": "P_Si–v_Si(+1)", "Sommerfeld_factor_at_300_K": 1.0, "coefficient_at_300_K_cm³_per_s": 5e-10, "cross_section_cm²": {"150 K": 5.6e-17, "450 K": 6.8e-17}, "its_activation_energy_near_300_K_eV": 0.01}}, "agreement_between_methods": {"the_level_lies": {"in the gap's lower half": "HSE06, DD-r²SCAN, HISS and r²SCAN"}, "the_lower_barrier_on_the_curves_is": {"the hole's": "HSE06, DD-r²SCAN, HISS and r²SCAN"}, "the_electron's_capture_is": {"inverted": "HSE06, DD-r²SCAN, HISS and r²SCAN"}, "the_hole's_capture_is": {"inverted": "HSE06, DD-r²SCAN, HISS and r²SCAN"}, "range_of_λ_among_the_hybrids_as_percent_of_its_mean": 30}, "atoms_in_HSE06": {"bonds_and_near_distances_that_change_most_Å_from_+1_to_0": ["C6–C1 3.432 → 3.310", "C1–C7 3.502 → 3.395", "C1–C5 3.391 → 3.307", "C1–Si3 1.884 → 1.858", "C1–P1 1.777 → 1.751", "Si1–C5 1.853 → 1.833", "Si2–C5 1.857 → 1.837", "C1–Si4 1.878 → 1.858", "C4–P1 1.818 → 1.837"], "shortest_distances_between_a_vacancy's_neighbours_Å": ["C–C 3.39 → 3.31 (3.08 in the perfect crystal)", "C–C 3.43 → 3.31 (3.08 in the perfect crystal)", "C–C 3.38 → 3.37 (3.08 in the perfect crystal)", "C–C 3.38 → 3.38 (3.09 in the perfect crystal)", "C–C 3.43 → 3.38 (3.09 in the perfect crystal)", "C–C 3.50 → 3.39 (3.09 in the perfect crystal)"], "columns": "atom | place at x = 0, in Å from the defect's middle | move to x = 1, in Å | moments at x = 0 and 1, in μB | Bader charges likewise", "nearest_atoms": ["P1 | -0.78 0.45 -1.27 | 0.01 -0.01 0.06 | 0.06 0.04 | 2.63 2.61", "C1 | -0.94 0.54 0.49 | 0.09 -0.04 0.04 | 0.57 0.31 | -2.09 -2.34", "C2 | -0.77 -1.27 -1.85 | 0.00 0.00 0.00 | 0.00 0.00 | -2.62 -2.62", "C3 | 0.71 1.30 -1.85 | 0.00 0.00 0.00 | 0.01 0.00 | -2.61 -2.62", "C4 | -2.26 1.31 -1.87 | 0.01 -0.01 0.01 | 0.04 0.02 | -2.59 -2.60", "C5 | 0.78 -2.38 0.59 | 0.00 0.00 0.00 | -0.49 0.53 | -2.21 -2.32", "C6 | 2.49 0.53 0.57 | -0.03 0.00 0.01 | 0.58 0.53 | -2.25 -2.32", "C7 | 0.78 -0.46 3.37 | 0.00 0.01 -0.02 | 0.58 0.55 | -2.24 -2.30", "Si1 | 0.79 -2.20 -1.25 | -0.01 -0.01 0.02 | -0.04 0.05 | 2.87 2.87", "Si2 | -0.78 -3.11 1.29 | 0.01 0.00 -0.01 | -0.04 0.05 | 2.87 2.87", "Si3 | -0.75 2.24 1.27 | 0.00 -0.04 -0.01 | 0.05 0.03 | 2.86 2.86", "Si4 | -2.33 -0.47 1.27 | 0.05 0.02 -0.01 | 0.04 0.03 | 2.87 2.86"]}, "curves_in_HSE06": {"columns": "x | Q in u½Å | the cell's energy in eV above its own minimum, of P_Si–v_Si(+1) | of P_Si–v_Si(0). Brackets mark a point that the curve leaves out, as one charge's electrons are changing their state there or before it, and a dash one that wasn't obtained.", "points": ["-3.69 | -2.74 | 2.593 | 3.704", "-2.70 | -2.01 | 1.398 | 2.303", "-1.77 | -1.32 | 0.601 | 1.289", "-0.86 | -0.64 | 0.142 | 0.584", "0.00 | 0.00 | 0.000 | 0.170", "0.25 | 0.19 | 0.012 | 0.096", "0.50 | 0.37 | 0.047 | 0.043", "0.75 | 0.56 | 0.105 | 0.011", "1.00 | 0.74 | 0.186 | 0.000", "1.90 | 1.41 | 0.659 | 0.143", "2.85 | 2.11 | 1.425 | 0.604", "3.80 | 2.82 | 2.410 | 1.401", "4.81 | 3.57 | 3.613 | 2.597"]}, "host_crystal": {"primitive_cell_Å": ["3.0779 0.0000 0.0000", "-1.5390 2.6655 0.0000", "0.0000 0.0000 10.0772"], "supercell_matrix": [[0, 4, 0], [2, -1, -1], [-5, -2, 0]], "nearest_image_Å": 12.3, "means_over_directions_in_r²SCAN": {"optical_permittivity": 6.64, "static_permittivity": 10.0, "mean_longitudinal_optical_phonon_meV": 121}, "masses_of_one_band_and_valley_in_HSE06": {"electron": {"density_of_states": 0.35, "harmonic_mean": 0.34}, "hole": {"density_of_states": 1.6, "harmonic_mean": 0.68}}}, "notes_on_the_results": {"notes_with_values_in_HSE06_unless_they_name_another_method": ["This P_Si–v_Si(+1) lies 0.05 eV above the lowest that was found at that charge, which has a net spin of 0 μB against this one's 2. The level between the two charges' lowest states is at 0.83 eV from the valence band's edge.", "The search for starts, in HSE06 or r²SCAN, met a state well under its own lowest P_Si–v_Si(+1), at this charge or another, in which the host had rearranged further or another defect had formed. That state wasn't taken as a start.", "P_Si–v_Si(+1) has opposed moments, and may be a broken-symmetry stand-in for its true spin state.", "In the search for starts P_Si–v_Si(0) had another spin within 0.1 eV, so its spin is undecided.", "One carrier changes the net spin by only 1 μB, so no single capture joins the two charges' lowest states."]}, "run_times": ["HSE06 relaxation and search for lower electronic states in our DFT code, 3 runs (159 atoms): 21 to 35 s each on one H100.", "HSE06 in our DFT code: both charges' relaxations, the points of both curves, and the searches for lower electronic states (159 atoms): 202 s on one H100.", "HSE06 relaxation of the perfect supercell, and band edges in the primitive cell, in our DFT code (160 atoms): 12 s on one H200.", "HSE06 electron–phonon couplings with the band edges in our DFT code (159 atoms): 71 s on one H100.", "DD-r²SCAN in our DFT code: both charges' relaxations, the points of both curves, and the searches for lower electronic states (159 atoms): 251 s on one H100.", "DD-r²SCAN relaxation of the perfect supercell, and band edges in the primitive cell, in our DFT code (160 atoms): 15 s on one H100.", "HISS in our DFT code: both charges' relaxations, the points of both curves, and the searches for lower electronic states (159 atoms): 239 s on one H100.", "HISS relaxation of the perfect supercell, and band edges in the primitive cell, in our DFT code (160 atoms): 33 s on one H200.", "r²SCAN in our DFT code: both charges' relaxations, the points of both curves, and the searches for lower electronic states (159 atoms): 1,049 s on 32 vCPUs (AMD EPYC 9755).", "r²SCAN relaxation of the perfect supercell, and band edges in the primitive cell, in our DFT code (160 atoms): 17 s on 32 vCPUs (AMD EPYC)."]}